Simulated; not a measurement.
{"material": "amorphous As₅Se₅₁S₄₄", "nominal_atomic_percent": {"As": 5.0, "S": 44.0, "Se": 51.0}, "how_its_cells_were_made": "A learned potential (a NEP) cooled 6 melts of about 100 atoms (starting temperature 1200 K) at 0.7 K/ps, under 0.3 GPa, and another, PET-MAD, annealed them. VASP, in r²SCAN+rVV10 without spin, then relaxed each glass's atoms and volume at 0 K. The melts were cooled under a load, which was chosen to bring six trial glasses near their measured densities. So fast a quench leaves more disorder than a real glass has, and the composition may really crystallise or unmix.", "cell": "Number 2 of 6. One cell's values scatter about the glass's.", "atoms_in_the_cell": {"As": 6, "S": 44, "Se": 51}, "structure": {"method": "A learned potential's quench, last relaxed in r²SCAN+rVV10 by our DFT code.", "cubic_cell_side_angstrom": 14.349, "positions_angstrom": {"As": [[11.32, 11.77, 7.75], [2.47, 4.73, 2.79], [10.71, 12.33, 2.08], [1.58, 8.18, 2.05], [13.37, 0.38, 6.89], [9.69, 6.96, 10.92]], "S": [[0.84, 3.36, 3.57], [13.93, 14.33, 13.99], [13.93, 5.78, 5.57], [7.42, 6.42, 11.0], [1.55, 12.3, 11.78], [5.43, 11.9, 7.07], [2.94, 4.84, 7.55], [0.61, 14.19, 3.09], [6.13, 3.53, 9.28], [9.94, 8.73, 14.33], [2.06, 6.29, 8.66], [3.58, 1.41, 4.0], [2.9, 7.2, 5.12], [0.03, 2.4, 11.41], [5.48, 7.78, 0.36], [7.72, 10.86, 10.66], [12.91, 6.62, 10.33], [3.09, 13.37, 0.25], [11.39, 8.07, 6.04], [12.0, 11.19, 13.48], [6.21, 3.09, 6.19], [11.32, 14.02, 7.56], [4.8, 8.19, 9.77], [11.08, 1.49, 3.43], [13.94, 4.26, 6.91], [14.21, 8.75, 3.36], [2.79, 9.31, 13.59], [6.51, 0.06, 3.5], [5.53, 1.6, 9.14], [10.32, 10.68, 3.6], [9.33, 1.93, 4.39], [4.93, 11.59, 5.09], [11.29, 1.55, 12.82], [7.52, 3.37, 7.69], [11.54, 9.24, 13.08], [7.67, 14.28, 11.64], [12.83, 11.42, 6.06], [6.57, 13.02, 0.31], [0.92, 8.92, 14.34], [0.0, 12.68, 6.53], [3.89, 7.53, 13.46], [5.69, 3.43, 12.98], [11.88, 0.19, 14.2], [2.45, 11.45, 8.63]], "Se": [[0.55, 0.32, 8.83], [4.33, 5.9, 6.12], [2.07, 2.45, 5.19], [14.22, 8.42, 10.84], [0.41, 4.24, 12.46], [0.89, 5.95, 1.45], [12.8, 5.64, 12.27], [6.82, 8.99, 4.38], [2.95, 3.86, 0.53], [11.61, 3.66, 9.45], [7.71, 5.5, 4.13], [9.59, 4.74, 9.92], [11.17, 0.33, 10.92], [10.1, 3.61, 1.11], [11.57, 6.21, 2.98], [9.98, 6.94, 7.28], [7.04, 9.74, 12.42], [4.9, 6.95, 2.36], [6.03, 4.92, 2.5], [9.77, 8.48, 9.08], [7.29, 12.66, 2.39], [1.16, 2.47, 9.42], [7.83, 3.17, 12.89], [2.96, 10.97, 10.7], [6.5, 6.99, 9.07], [12.76, 11.34, 1.22], [8.46, 10.35, 14.21], [7.7, 1.8, 2.87], [4.65, 2.25, 0.26], [13.44, 7.61, 6.72], [12.18, 4.6, 1.3], [3.31, 6.7, 10.45], [3.77, 13.1, 7.9], [14.01, 9.86, 9.08], [2.82, 10.82, 5.1], [2.7, 8.97, 6.49], [6.55, 12.73, 10.55], [9.04, 0.94, 10.22], [8.43, 7.56, 3.39], [8.11, 9.97, 6.07], [11.85, 3.45, 7.12], [2.7, 13.72, 3.48], [12.71, 11.73, 9.74], [4.78, 1.47, 7.03], [9.04, 11.85, 5.03], [11.62, 13.74, 3.87], [4.68, 11.86, 0.17], [0.44, 1.18, 1.28], [8.89, 5.0, 13.94], [2.73, 14.01, 12.51], [12.31, 8.28, 2.24]]}}, "density": {"method": "The volume that VASP's r²SCAN+rVV10 gave after the learned potential's quench.", "known_error": "It was about 4% under the measured density in 32 chalcogenide glasses and films.", "g_per_cm3": 3.31}, "thermal_conductivity": {"method": "Calculated by the harmonic theory of Allen and Feldman, in r²SCAN+rVV10 without spin, by our plane-wave PAW DFT code. That relaxed the cell's atoms again at its volume, to 0.003 eV/Å, and found its force constants by perturbation theory, at 300 eV and Γ. They were interpolated to 4×4×4 wavevectors, with the long-ranged forces of the Born charges. A mode's diffusivity sums its couplings to the others by the heat flux, and we gave that sum's delta function a Gaussian's standard deviation of 0.44 meV, which is four spacings of the lower half of the modes. The modes have Bose–Einstein statistics, and the structure is frozen at every temperature. Anharmonicity, the long free paths of sound waves, any electrons' heat and a film's interfaces are left out.", "known_error": "It usually reads low, and it failed its check on changes. For about 35 chalcogenide glasses and films at room temperature, it gave a median of about 0.75 of the measured value, and 0.6 to 1.15 for eight in ten. Most bulk selenides read about 0.7, as did Ge₂Sb₂Te₅, the best-measured film, while one laboratory's films and two Te-rich glasses mostly read high. It followed the changes among bulk Ge–Ga–Se glasses, but among like tellurides it did worse than assuming none. Other temperatures are unchecked, and many such glasses soften or crystallise below 600 K.", "cautions": ["Some of these results are doubtful; see the notes after them."], "at_300_k_w_per_m_k": 0.126, "along_x_y_and_z_at_300_k_w_per_m_k": [0.131, 0.131, 0.117], "by_temperature_w_per_m_k": {"100 K": 0.118, "150 K": 0.122, "200 K": 0.124, "250 K": 0.126, "300 K": 0.126, "400 K": 0.127, "500 K": 0.127, "600 K": 0.127}, "notes_on_the_results": {"cautions": ["In this cell, some interpolated modes away from Γ are imaginary, and are left out."]}}, "dielectric_response": {"method": "Perturbation theory in r²SCAN+rVV10 by our DFT code, on one shifted k-point, with the ions' part from the harmonic modes at Γ. One soft mode can dominate that part in a cell.", "known_error": "These weren't checked against measurements, and defect levels in a quenched cell's gap can inflate them. In 99 chalcogenide cells the electronic constant was a median 6% above that of a method in VASP, and the static one 9%.", "electronic_dielectric_constant": 5.94, "static_dielectric_constant": 7.09, "mean_born_charges_e": {"As": 1.52, "S": -0.26, "Se": 0.05}}, "run_times": ["r²SCAN+rVV10 relaxation, perturbation theory with a field and Allen–Feldman sums in our DFT code (101 atoms): 971 s on 16 vCPUs (AMD EPYC)."]}